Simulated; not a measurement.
{"what": "Modifying a surface, as before an etch: added Cl, on bare Pd(111)", "coverage": "6 Cl atoms in the cell, which is 7.6 per nm², or 1/2 for each (1×1) cell of the unreconstructed face", "series": "The coverage changes, through 1, 3, 4, 6, 9 and 12 in the cell.", "method": "Plane-wave PAW DFT in our DFT code, with a smooth cutoff centred on 570 eV, a shifted 4×4 mesh, a dipole correction, and Gaussian smearing of 0.2 eV, extrapolated to zero. Slabs and gases were relaxed in r²SCAN+rVV10. RPBE and rev-vdW-DF2 are single points on the r²SCAN+rVV10 structures and lattice, and of those only rev-vdW-DF2 has dispersion. The cell keeps the untreated lattice, so a modified layer can be strained. Energies have no zero-point, thermal or spin–orbit terms, and none is a barrier. Each slab's energy had a search for lower electronic states, spin-polarised ones included. Each gas is the lowest of a few shapes, in each functional's own lowest spin, which needn't be the measured ground state.", "starting_surface": "Pd₆₀, over 78.6 Å². The slab was cut from the bulk crystal, with 5 atomic layers. The lowest 2 are held at the bulk's places.", "search": "Basin hopping with short anneals, on the learned potentials PET-MAD-XS and PET-MAD-S (1.6), which have no spin, tried 13,522 structures, with the added atoms on the surface, in its bonds and beneath it. The lowest structures at a lower coverage (repeated at other sites) and with other added elements were also tried here, first on a learned potential. The surface's own atoms could move, but none was added or lost. A structure didn't count if a molecule had come off, if two like added atoms had bonded, if one lay among the held atoms, or if it stood over 6 Å above the starting top. DFT calculated 16 of them and relaxed 11, with PET-MAD-S choosing the optimiser's steps. The lowest in this cell needn't be the real surface's form, nor one that it can reach.", "known_errors": "This kind's check against measurements passed for structures, and missed for energies and levels. In r²SCAN+rVV10, 25 bond lengths of adatoms on metals, Si and Ge were off by a mean 1.3% (0.03 Å), and the commonest site was right in all 30 layers, though for I on Ni(100) the lowest structure was a rebuilt one, and not the measured overlayer. It overbound H, O, Cl and I on metals by a mean 12% of the bond to the free atom (0.41 eV in 14 cases, against a mark of 8%), and by 28% in the four with a halogen. On those 14, rev-vdW-DF2 erred by 12% and RPBE by 5%. They take the lowest calculated coverage, which can be below the measured one. In r²SCAN+rVV10, eight changes of a work function, ionisation energy or electron affinity were off by a mean 38% (0.51 eV, against a mark of 25%), and 11 of 12 measured signs were right. The largest error was 87% (2.6 eV), for O on diamond, where the search found a rebuilt layer that the real surface needn't have. Against nine measured enthalpies of reactions among main-group gases, the bare electronic energies were off by a mean 2% (0.16 eV) in r²SCAN+rVV10, 8% in RPBE, 5% in rev-vdW-DF2 and 2% in HSE06. Against four of tungsten's fluorides, which also lack spin–orbit coupling, r²SCAN+rVV10 overbound by a mean 7% (0.9 eV). Removal energies haven't been checked against measurements, and aren't etch rates. They can jump by several eV between coverages, with how well the hole heals. Of about 1,600 whose remaining atoms another calculation also reached, a fifth were over 10% lower with the rest in its lowest known form. RPBE's removal energies can be far below the others'. In one test each on Si, TiN and HfO₂, relaxing the slabs in RPBE at its own volume raised them by 1, 5 and 19% (up to 0.65 eV), which closed under a fifth of that difference. A second search, twice as hard and from another seed, ended over 0.05 eV a cell above or below the first in 3 of 78 plain overlayers, and in 33 of 76 rebuilt layers. Those 33 differed by a median 3% of the mean reaction energy (0.04 eV), and four by over 10%. On the same structures and one k-point, VASP differed from our DFT code by a mean 0.7% in both 173 reaction energies (0.01 eV) and 100 removal energies (0.03 eV).", "doubts": ["Some of these results are doubtful; see the notes after them."], "lowest_structure_in_r²SCAN+rVV10": "The added atoms lie on the surface, and break none of its back bonds.", "reaction_energies_eV (negative is downhill)": [{"reaction": "1/2 Cl₂(g) → Cl(surface)", "mean_from_the_starting_surface": {"r²SCAN+rVV10": -1.7, "RPBE": -0.89, "rev-vdW-DF2": -1.46}, "methods_on_its_sign": "they agree", "mean_from_4_to_6_in_the_cell": {"r²SCAN+rVV10": -0.98, "RPBE": -0.2, "rev-vdW-DF2": -0.82}}, {"reaction": "Cl(g) → Cl(surface)", "mean_from_the_starting_surface": {"r²SCAN+rVV10": -3.01, "RPBE": -2.18, "rev-vdW-DF2": -2.88}, "methods_on_its_sign": "they agree"}, {"reaction": "HCl(g) → Cl(surface) + 1/2 H₂(g)", "mean_from_the_starting_surface": {"r²SCAN+rVV10": -0.74, "RPBE": 0.02, "rev-vdW-DF2": -0.6}, "methods_on_its_sign": "too near zero to tell"}], "taking_off_an_atom": {"about": "The energy to take one atom of the surface into the gas, alone or with ligands from within 5 Å. PET-MAD-S ranked up to 12 unlike atoms that have enough within that reach, mostly with only their own and the nearest others, and DFT relaxed what the easiest of those left behind. That had no further search, so each value is an upper bound on its reaction's energy in this cell. A lone atom was taken from a modified site. Bonds and moves are net changes, since a like atom can drop into the hole. Only these products were tried.", "from_this_surface": [{"leaves_as": "Pd(g)", "its_unpaired_electrons_in_r²SCAN+rVV10": 0, "energy_eV": {"r²SCAN+rVV10": 4.84, "RPBE": 3.21, "rev-vdW-DF2": 4.36}, "methods_on_the_sign": "they agree", "bonds_cut": {"Pd–Pd": 9, "Pd–Cl": 1}, "net_bonds_gained_by_the_rest": {"Pd–Cl": 2}, "atoms_tried": 3, "largest_move_of_the_rest_Å": 1.74, "doubts": ["Some of these results are doubtful; see the notes after them."], "notes_on_the_results": {"doubts": ["It's magnetic in r²SCAN+rVV10 (24.5 μB over all atoms) but hardly or not at all in RPBE, so that may be r²SCAN's known excess of magnetism.", "In r²SCAN+rVV10 the program warned of: unconfirmed state.", "In RPBE the program warned of: unconfirmed state.", "In rev-vdW-DF2 the program warned of: unconfirmed state."]}}, {"leaves_as": "PdCl₂(g)", "its_unpaired_electrons_in_r²SCAN+rVV10": 2, "energy_eV": {"r²SCAN+rVV10": 3.76, "RPBE": 1.17, "rev-vdW-DF2": 3.36}, "methods_on_the_sign": "they agree", "bonds_cut": {"Pd–Pd": 9, "Pd–Cl": 7}, "net_bonds_gained_by_the_rest": {"Pd–Cl": 3}, "its_ligands": "It had 1 of its 2 ligands, but by the net change it left 1 of those behind, and took 2 from other atoms.", "atoms_tried": 3, "largest_move_of_the_rest_Å": 0.9, "doubts": ["Some of these results are doubtful; see the notes after them."], "with_the_rest_in_its_lowest_known_form": {"about": "Another calculation reached a lower structure of the remaining atoms, by taking Pd off the surface with added Cl (4 in the cell). Getting there from this one may take several hops, which weren't calculated.", "energy_eV": {"r²SCAN+rVV10": 3.59, "RPBE": 1.03, "rev-vdW-DF2": 3.17}, "doubts": ["Some of these results are doubtful; see the notes after them."], "notes_on_the_results": {"doubts": ["It's magnetic in r²SCAN+rVV10 (23.1 μB over all atoms) but hardly or not at all in RPBE, so that may be r²SCAN's known excess of magnetism.", "In r²SCAN+rVV10 the program warned of: unconfirmed state.", "In RPBE the program warned of: unconfirmed state.", "In rev-vdW-DF2 the program warned of: unconfirmed state."]}}, "notes_on_the_results": {"doubts": ["It's magnetic in r²SCAN+rVV10 (23.9 μB over all atoms) but hardly or not at all in RPBE, so that may be r²SCAN's known excess of magnetism.", "In r²SCAN+rVV10 the program warned of: unconfirmed state.", "In RPBE the program warned of: unconfirmed state.", "In rev-vdW-DF2 the program warned of: unconfirmed state."]}}], "from_the_starting_surface": [{"leaves_as": "Pd(g)", "its_unpaired_electrons_in_r²SCAN+rVV10": 0, "energy_eV": {"r²SCAN+rVV10": 5.48, "RPBE": 3.9, "rev-vdW-DF2": 4.99}, "methods_on_the_sign": "they agree", "bonds_cut": {"Pd–Pd": 9}, "atoms_tried": 1, "largest_move_of_the_rest_Å": 0.06, "doubts": ["Some of these results are doubtful; see the notes after them."], "notes_on_the_results": {"doubts": ["It's magnetic in r²SCAN+rVV10 (23.8 μB over all atoms) but hardly or not at all in RPBE, so that may be r²SCAN's known excess of magnetism.", "In r²SCAN+rVV10 the program warned of: unconfirmed state.", "In RPBE the program warned of: unconfirmed state.", "In rev-vdW-DF2 the program warned of: unconfirmed state."]}}]}, "the_modified_layer": {"about": "All in r²SCAN+rVV10, as means over each group. For the surface's own atoms, two numbers are the values before and after the modification. Bonds are judged by distance. A back bond joins two of the starting surface's atoms, other than H and terminal groups, and counts as broken once it's 25% longer or another atom has gone into it. ICOHP (more negative for a stronger covalent bond, and not a bond energy) and the bond order ICOBI come from our DFT code's own, still provisional projection, and compare only between bonds of the same elements. Bader's charges are left out where their basins are in doubt. Löwdin's depend on the projection, and show only trends.", "added_atoms": [{"atoms": "3 Cl, bonded to 3 Pd, in an fcc hollow", "height_over_those_Å": 1.9, "Bader_charge_e": -0.37, "Löwdin_charge_e": -0.28, "Cl–Pd": {"length_Å": 2.51, "range_Å": [2.33, 2.61], "ICOHP_eV": -1.43, "ICOBI": 0.22}}, {"atoms": "3 Cl, bonded to 2 Pd", "height_over_those_Å": 1.94, "Bader_charge_e": -0.37, "Löwdin_charge_e": -0.28, "Cl–Pd": {"length_Å": 2.389, "ICOHP_eV": -1.96, "ICOBI": 0.31}}], "lowest_and_highest_added_atom_over_the_starting_top_Å": [1.87, 1.99], "mean_distance_to_the_nearest_like_added_atom_Å": {"Cl": 3.44}, "the_surface's_atoms": [{"atoms": "9 Pd, bonded to 1 Cl of the added atoms", "rise_Å": 0.01, "Bader_charge_e": [-0.04, 0.17], "change_of_Löwdin_charge_e": 0.19, "size_of_the_Hirshfeld_moment_μB": [0.35, 0.42], "back_bonds_an_atom": {"before": 9.0, "kept": 9.0}, "kept_back_bonds": {"to": "Pd", "length_Å": [2.754, 2.744], "ICOHP_eV": [-0.91, -0.84], "ICOBI": [0.171, 0.148]}}, {"atoms": "3 Pd, bonded to 2 Cl of the added atoms", "rise_Å": 0.02, "Bader_charge_e": [-0.04, 0.22], "change_of_Löwdin_charge_e": 0.23, "size_of_the_Hirshfeld_moment_μB": [0.35, 0.49], "back_bonds_an_atom": {"before": 9.0, "kept": 9.0}, "kept_back_bonds": {"to": "Pd", "length_Å": [2.754, 2.779], "ICOHP_eV": [-0.91, -0.77], "ICOBI": [0.171, 0.141]}}], "broken_back_bonds_in_the_cell": 0, "the_cell's_net_and_summed_absolute_moments_μB": {"before": [24.22, 24.2], "after": [25.01, 25.0]}}, "levels_eV": {"work_function_before_and_after": {"r²SCAN+rVV10": [5.26, 6.32], "RPBE": [5.03, 5.93], "rev-vdW-DF2": [5.5, 6.22]}, "its_change": {"r²SCAN+rVV10": 1.07, "RPBE": 0.91, "rev-vdW-DF2": 0.72}}, "other_structures": {"others_that_r²SCAN+rVV10_relaxed_to_within_0.01_to_0.2_eV_a_cell": 5, "some_with_other_sites_or_bonds (which needn't be the next lowest)": [{"r²SCAN+rVV10_energy_above_this_one_eV_a_cell": 0.19, "added_atoms": "4 Cl bonded to 3 Pd; 2 Cl bonded to 2 Pd. Broken bonds of the surface's own: 6."}]}, "structure": {"about": "Relaxed in r²SCAN+rVV10, in Cartesian Å, and without its 36 deepest atoms.", "cell": [[9.529, 0.0, 0.0], [-4.765, 8.253, 0.0], [0.0, 0.0, 28.0]], "added": ["Cl -1.94 6.11 12.97", "Cl 6.28 1.37 12.97", "Cl 2.82 4.87 12.97", "Cl 2.75 1.37 12.87", "Cl 4.59 7.93 12.87", "Cl -0.18 3.06 12.85"], "others": ["Pd 6.32 2.76 11.02", "Pd 3.99 4.14 11.02", "Pd -0.77 6.86 11.02", "Pd 1.59 5.53 11.02", "Pd 6.36 5.47 11.02", "Pd 1.56 8.24 11.02", "Pd -3.16 8.22 11.00", "Pd 1.60 2.78 11.00", "Pd 8.70 1.37 11.00", "Pd 3.95 6.83 10.91", "Pd 4.02 1.38 10.91", "Pd -0.82 4.17 10.91", "Pd 5.56 4.13 8.80", "Pd 0.79 6.88 8.80", "Pd -1.60 8.24 8.73", "Pd -3.95 6.88 8.73", "Pd 7.94 0.02 8.73", "Pd 3.16 2.76 8.73", "Pd 7.94 2.73 8.73", "Pd 0.81 4.12 8.73", "Pd 3.18 5.51 8.72", "Pd -1.58 5.49 8.72", "Pd 5.54 1.38 8.72", "Pd 0.79 1.37 8.72"]}, "notes_on_the_results": {"doubts": ["It's magnetic in r²SCAN+rVV10 (25.0 μB over all atoms) but hardly or not at all in RPBE, so that may be r²SCAN's known excess of magnetism.", "In r²SCAN+rVV10 the program warned of: unconfirmed state.", "In RPBE the program warned of: unconfirmed state.", "In rev-vdW-DF2 the program warned of: unconfirmed state.", "Of the starting surface: It's magnetic in r²SCAN+rVV10 (24.2 μB over all atoms) but hardly or not at all in RPBE, so that may be r²SCAN's known excess of magnetism."]}, "run_times": ["r²SCAN+rVV10 relaxation of the starting surface in our DFT code, with other functionals' single points (60 atoms): 1,795 s on 16 vCPUs (AMD EPYC).", "r²SCAN+rVV10 relaxations of a gas in our DFT code, with other functionals' single points, 6 runs (1 to 3 atoms): 29 to 2,171 s each on 8 vCPUs (AMD EPYC).", "relaxations with the treatment undone, on the learned potential PET-MAD-S (1.6): 26 s on 32 vCPUs (Intel Xeon 6975P-C).", "r²SCAN+rVV10 relaxations of the surfaces that products leave behind, in our DFT code, with other functionals' single points, 2 runs (59 to 65 atoms): 1,076 to 4,667 s each on 32 vCPUs (AMD EPYC, AMD EPYC 9755).", "basin hopping on the learned potentials PET-MAD-XS and PET-MAD-S (1.6), 2 runs (66 atoms): 675 to 745 s each on 16 vCPUs (AMD EPYC, Intel Xeon).", "r²SCAN+rVV10 relaxations of a coverage's candidates in our DFT code, with other functionals' single points (66 atoms): 6,629 s on 32 vCPUs (AMD EPYC).", "relaxations with a learned potential, and not DFT, 4 runs (66 atoms): 1 to 3 s each on one shared H100."]}